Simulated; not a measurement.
{"formula": "MgAsSe3", "space_group": "R-3", "property": "effective masses", "method": {"name": "r²SCAN+rVV10 without spin–orbit coupling or phonons, as the bare bands' conductivity masses, averaged over each edge's carriers at 300 K", "program": "The DFT code and BoltzTraP2 26.3.1", "known_error": "In our tests against HSE06 with spin–orbit coupling, r²SCAN's mean masses were 8% off for the electrons of 12 semiconductors and 13% off for the holes of nine, which were mostly too light."}, "notes": ["A carrier's mass is the harmonic mean over directions.", "The distance to the next band is the least at one k-point, among the states within 0.1 eV of the edge.", "Values are capped at 50 mₑ. A heavier mass is only rough, and the interpolation's noise can make it far too light.", "Coordinates of k are in the reciprocal axes of the conventional cell.", "The remaining notes are on the crystal's structure and ground state.", "The gap in r²SCAN+rVV10 is typically 20 to 30% too narrow, by our tests."], "structure": {"cell": {"a": 6.5, "c": 20.369}, "sites": [["Mg", "6c", 0, 0, 0.1672], ["As", "6c", 0, 0, 0.4405], ["Se", "18f", 0.0018, 0.3468, 0.5861]], "relaxed_in": "r²SCAN+rVV10", "starting_structure": "a calculated one from the Alexandria database"}, "values": {"electron_mass_mₑ": 0.63, "electron_masses_by_direction_mₑ": {"in the ab plane": 0.42, "along c": "over 50"}, "electron_density_of_states_mass_mₑ": 2.9, "effective_density_of_conduction_states_at_300_K_per_cm3": 1.2e+20, "conduction_bottom_at": "near k = (0.68, −0.34, 0.35)", "distance_to_the_next_conduction_band_eV": 0.16, "hole_mass_mₑ": 1.2, "hole_masses_by_direction_mₑ": {"in the ab plane": 0.98, "along c": 2.1}, "hole_density_of_states_mass_mₑ": 4.1, "effective_density_of_valence_states_at_300_K_per_cm3": 2.1e+20, "valence_top_at": "zone-boundary point k = (0, 0.5, 1)", "distance_to_the_next_valence_band_eV": 0.06}, "ground_state": {"method": "r²SCAN+rVV10", "program": "dft", "energy_above_hull_meV_per_atom": 53, "magnetic_order": "none"}, "notes_on_the_results": {"notes": ["Electrons, whose edge lies at a point near k = (0.68, −0.34, 0.35): 0.42 mₑ in the ab plane and 88 along c, with a harmonic mean of 0.63. Their density-of-states mass, with all bands and valleys, is 2.87 mₑ. At the edge's own wavevector, the next band lies 0.19 eV higher. Among the states within 0.1 eV of the edge, that vertical distance falls to about 0.16 eV."]}, "run_times": {"this_property": ["r²SCAN+rVV10 single point with band energies, 2 runs (10 atoms, 50 k-points): 6 s (bands at 1 k-point) and 16 s (bands at 43 k-points) on 4 vCPUs (AMD EPYC).", "r²SCAN+rVV10 single point with band energies, 5 runs (10 atoms, 50 k-points): from 12 s (bands at 267 k-points) to 25 s (bands at 264 k-points) on 16 vCPUs (AMD EPYC), summing to 90 s.", "BoltzTraP2, band interpolation and Boltzmann transport (10 atoms, 6 bands, 799 irreducible k-points): 32 s on 4 vCPUs (AMD EPYC).", "Together these used 28 vCPU-minutes."]}}